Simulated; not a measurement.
{"formula": "La2Co3Ni", "space_group": "R-3m", "property": "altermagnetism and spin splitting", "method": {"name": "r²SCAN", "program": "dft", "known_error": "Its classing of a given order agreed with a second analysis for all 137 antiferromagnets in our tests, so it is as sure as the calculated order and structure."}, "notes": ["The remaining notes are on the crystal's structure and ground state.", "r²SCAN puts the magnetic metals Cr, Fe and Co too low in energy beside many of their compounds, so one that has been made can seem unstable, most of all where that element is among its competing phases.", "r²SCAN can give a metal moments that are too large, or that the real one lacks, and can choose the wrong order."], "structure": {"cell": {"a": 5.001, "c": 13.966}, "sites": [["La", "6c", 0, 0, 0.382], ["Co", "9d", 0.5, 0, 0.5], ["Ni", "3a", 0, 0, 0]], "relaxed_in": "r²SCAN", "starting_structure": "a guess, made by putting other elements into another crystal's structure, and relaxing or resizing it with learned potentials"}, "values": {"is_altermagnet": false, "largest_spin_moment_within_a_sphere_μB": 1.59}, "ground_state": {"method": "r²SCAN", "program": "dft", "energy_above_hull_meV_per_atom": 63, "magnetic_order": "antiferromagnetic"}, "notes_on_the_results": {"notes": ["In the calculated order, spins are parallel out to 4.33 Å, and opposed in all of the Co–Co pairs at 4.87 Å and in none at 5.00 Å. The real crystal's pattern can be another.", "It isn't an altermagnet, since a translation takes one spin's atoms to the other's, which makes the two spins' bands the same at every k-point. None of the orders that were searched is one."]}}